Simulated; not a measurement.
{"formula": "CsGeCl3", "space_group": "R3m", "property": "relaxed structure and ground state", "method": {"name": "r²SCAN", "program": "ABINIT 10.8.3", "in_general": "The crystal is relaxed with density functional theory in ABINIT, a plane-wave PAW code, using r²SCAN, a meta-GGA functional, with spin. DFT starts from a learned potential's guess (PET-MAD or PET-OMat) where that lies near the starting structure, and from the starting structure too where the guess goes far. A few collinear magnetic orders are tried wherever a moment survives, and the relaxation keeps the starting symmetry unless such an order lowers it. All this is at 0 K, for perfectly ordered crystals, without zero-point energy, spin–orbit coupling, a Hubbard U or long-range dispersion forces. ABINIT's PAW files are the JTH set, which was made with PBE."}, "structure": {"cell": {"a": 7.743, "c": 9.498}, "sites": [["Cs", "3a", 0, 0, 0], ["Ge", "3a", 0, 0, 0.4831], ["Cl", "9b", 0.1499, 0.8501, 0.3498]], "relaxed_in": "r²SCAN", "starting_structure": "a calculated one from the Materials Project", "before_relaxation": {"space_group": "R3m", "cell": {"a": 7.694, "c": 9.535}, "sites": [["Cs", "3a", 0, 0, 0], ["Ge", "3a", 0, 0, 0.4829], ["Cl", "9b", 0.1506, 0.8494, 0.351]]}}, "values": {"volume_Å3_per_atom": 32.87, "density_g_per_cm3": 3.15, "formation_energy_eV_per_atom": -1.532, "band_gap_eV": 2.47, "least_direct_gap_eV": 2.47, "magnetic_order": "none"}, "notes_on_the_results": {"notes": ["Relaxed CsGeCl₃: space group R3m, 5 atoms in the primitive cell, 32.87 Å³ per atom, 3.15 g/cm³", "Neighbours: Cs has 12 Cl (9 at 3.88 and 3 at 3.89 Å) [CsCl₁₂ cuboctahedron]. Ge has 6 Cl (3 at 2.38 and 3 at 3.11 Å) [GeCl₃ trigonal pyramid]. Cl has 2 Ge at 2.38 and 3.11 Å (174° apart) and 4 Cs (3 at 3.88 and 1 at 3.89 Å).", "Formation energy: −1.532 eV per atom, from bcc Cs (space group Im-3m), Ge (space group Fd-3m) and Cl₂ molecules.", "Magnetism: no moments survive from a start with parallel spins.", "Band gap (r²SCAN): 2.47 eV, direct, at the zone-boundary point k = (0, 0, 1.5). Here k is in the reciprocal axes of the conventional cell."]}, "run_times": {"this_calculation": ["ABINIT, r²SCAN single point, 2 runs (5 atoms): 73 s (32 k-points, spin-polarised, light settings) and 87 s (128 k-points) on 16 vCPUs (AMD EPYC).", "The learned potential PET-OMat, finite-difference Hessian to precondition DFT's relaxation (5 atoms): 8 s on 4 vCPUs (Intel Xeon).", "ABINIT, r²SCAN relaxation (5 atoms, 32 k-points, 5 steps): 4.1 min on 16 vCPUs (AMD EPYC).", "ABINIT, r²SCAN single point with band energies (5 atoms, 54 k-points, bands at 86 k-points): 2.2 min on 16 vCPUs (AMD EPYC).", "Together these used 2.4 vCPU-hours."]}}